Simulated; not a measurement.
{"formula": "Rb3PuO4(OH)2·3H2O", "space_group": "C2/c", "property": "relaxed structure and formation energy", "method": {"name": "r²SCAN+U (U = 1 eV on Pu)", "program": "dft", "known_error": "On 18 oxides and halides of Np and Pu in our tests, each left out of the fit of its elements' energies, it missed measured formation enthalpies by 0.04 eV per atom on average, but, partly against estimated enthalpies, it put some halides 0.05 to 0.27 too low."}, "notes": ["The values with spin–orbit coupling rest on a further run, with no atom moved and the spins started along c. All the others leave it out.", "The hull is built from a list of measured and predicted phases of these elements, in the same method. Most of those were relaxed by a learned potential and then loosely by DFT, which in a few left the potential's cell as it was.", "The energies of the metals with a U, and of O₂, F₂ and Cl₂, each have a shift that is fitted to measured formation enthalpies.", "The density takes Pu's mass number as 244.", "The formation energy leaves out zero-point energy, which matters with so much hydrogen.", "A label such as Rb1 counts that element's sites, in the structure's order.", "The formation energy is relative to bcc Rb, Pu's fitted energy, O₂'s fitted energy and H₂ molecules.", "Our list of phases has no other structure of this formula, so none was compared.", "The moments on plutonium are the spins alone, without the orbital moment, which opposes the spin and is usually as large or larger. The real moments on plutonium, and their order, may be quite different, or they may vanish.", "Plutonium has no stable isotope, so this crystal is radioactive.", "The formation energy isn't corrected for spin–orbit coupling.", "In our tests on NpO₂ and PuO₂, the gap in r²SCAN+U was 0.9 to 1.4 eV too narrow (against the measured gaps in McCleskey et al., J. Appl. Phys. 113, 013515, 2013).", "With spin–orbit coupling a gap in r²SCAN+U is usually too narrow, so it needn't be nearer the real one than the gap without.", "r²SCAN+U can choose the wrong magnetic order, or give one to a crystal that really has none."], "caution": "Some of these results are doubtful; see the notes after them.", "structure": {"cell": {"a": 12.183, "b": 10.954, "c": 7.789, "beta": 91.64}, "sites": [["Rb", "4e", 0, 0.0627, 0.25], ["Rb", "8f", 0.1989, 0.4084, 0.4561], ["Pu", "4c", 0.25, 0.25, 0], ["O", "4e", 0, 0.5142, 0.25], ["O", "8f", 0.074, 0.3441, 0.9967], ["O", "8f", 0.0768, 0.1753, 0.5734], ["O", "8f", 0.1883, 0.1167, 0.8791], ["O", "8f", 0.2219, 0.1754, 0.2078], ["H", "8f", 0.018, 0.2378, 0.557], ["H", "8f", 0.0299, 0.4295, 0.8422], ["H", "8f", 0.056, 0.3888, 0.0996], ["H", "8f", 0.1029, 0.1775, 0.6929]], "relaxed_in": "r²SCAN+U (U = 1 eV on Pu)", "before_relaxation": {"source": "a calculated one from the Open Quantum Materials Database", "left_out_as_compressed": true, "compared_with": "the relaxed cell, which is over 3% larger"}}, "values": {"formation_energy_eV_per_atom": -1.618, "energy_above_hull_meV_per_atom": 0, "band_gap_eV": 2.63, "gap_is_direct": false, "least_direct_gap_eV": 2.73, "density_g_per_cm3": 4.17, "volume_Å3_per_atom": 12.37, "magnetic_order": "ferromagnetic", "kind_of_order_is_decided_in_this_method": false, "net_moment_μB_per_formula_unit": 1.0, "band_gap_with_spin_orbit_eV": 2.13, "dimensions_of_bonding": 3, "is_polar": false, "nearest_neighbours_Å": {"O–H": 0.97, "Pu–O": 1.85, "Rb–O": 2.9}, "neighbours": {"Rb1": "8 O at 2.93 to 3.16 Å [4 more O at 3.78 to 3.79 Å]", "Rb2": "11 O at 2.90 to 3.49 Å [1 more O at 3.91 Å]", "Pu": "6 O (2 at 1.85, 2 at 1.88 and 2 at 2.38 Å) [PuO₆ octahedron, uneven bonds]", "O1": "2 H at 1.01 Å (105° apart) and 4 Rb (2 at 3.09 and 2 at 3.49 Å, the nearest two 136° apart)", "O2": "1 H at 0.97 Å, 1 Pu at 2.38 Å and 2 Rb at 3.13 and 3.43 Å", "O3": "2 H at 0.97 and 1.00 Å (109° apart) and 4 Rb at 2.90 to 3.11 Å", "O4": "1 Pu at 1.88 Å and 3 Rb (1 at 2.94, 1 at 3.00 and 1 at 3.16 Å)", "O5": "1 Pu at 1.85 Å and 4 Rb at 2.91 to 3.34 Å", "H1 and H2": "1 O at 1.00 to 1.01 Å, facing 1 O at 1.60 to 1.66 Å (O–H···O 172 to 177°)", "H3 and H4": "1 O at 0.97 Å, facing 1 O at 1.88 to 1.94 Å (O–H···O 152 to 161°)"}, "shortest_distances_of_other_pairs_Å": {"Rb–Rb": 3.74, "Rb–Pu": 3.81}, "lowest_mixture_of_other_formulas": [{"formula": "Rb3PuO4(OH)2·H2O", "space_group": "P2_1/c", "share_of_atoms": 0.714, "formation_energy_eV_per_atom": -1.816, "structure_is_from": "the Materials Project"}, {"formula": "H2O", "space_group": "Cmc2_1", "share_of_atoms": 0.286, "formation_energy_eV_per_atom": -1.094, "structure_is_from": "the Materials Project"}], "energy_above_that_mixture_meV_per_atom": -8}, "notes_on_the_results": {"notes": ["DFT reaches this structure both by itself and after a learned potential has taken the relaxation's first steps. No distortion of lower symmetry was looked for, except any that an order of spins or orbitals brings, so the crystal may be unstable against one.", "Another state ties with parallel spins, which are shown by convention.", "The lowest orders that were compared lie within 1 meV per magnetic atom of each other, so in this method the crystal would order only below about 10 K, if at all, unless other pairs of spins couple more strongly.", "The magnetic order is undecided, since the lowest states are too close to rank with confidence.", "Occupations of the f shells' natural orbitals, out of 1 for each spin, with U = 1 eV on Pu: Pu, majority 0.99, 0.61, 0.59, 0.27, 0.25, 0.21, 0.19 and minority 0.53, 0.49, 0.24, 0.21, 0.20, 0.19, 0.00. These 5f orbitals are found without spin–orbit coupling, which would mix them, so the real states are combinations of them.", "The electrons with a U may settle in several states, and this is the lowest that a search found in this cell.", "The band gap runs from the top of the valence bands at the zone-boundary point k = (0.5, 0.5, −0.5) in the minority spin to the bottom of the conduction bands at Γ in the other. The least direct gap within one spin lies at the zone-boundary point k = (0.5, 0.5, −0.5). Here k is in the reciprocal axes of the conventional cell."]}, "run_times": {"relaxation_and_ground_state": ["The learned potential PET-OMat, first guess at the structure, which DFT may not use (42 atoms): 14 s on 4 vCPUs (AMD EPYC).", "r²SCAN+U single point, 20 runs: from 11 s (42 atoms, 24 k-points, light settings) to 2.1 min (42 atoms, 80 k-points, spin-polarised) on 16 vCPUs, summing to 16 min.", "r²SCAN+U search for the lowest filling of the orbitals, 3 runs (42 atoms, 9 k-points, spin-polarised, light settings): 36 to 43 s each on 4 vCPUs (Intel Xeon), summing to 1.9 min.", "r²SCAN+U relaxation, 2 runs (42 atoms, spin-polarised): 91 s (18 k-points, 7 steps) and 2.6 min (24 k-points, 12 steps) on 16 vCPUs.", "r²SCAN+U single point with band energies, 3 runs (42 atoms, spin-polarised): from 23 s (18 k-points, bands at 16 k-points) to 1.9 min (80 k-points, bands at 56 k-points) on 16 vCPUs, summing to 2.9 min.", "r²SCAN+U+SOC single point with band energies, 2 runs (42 atoms, 18 k-points): 2.8 min (bands at 16 k-points) and 27 min (with a search for the band edges over many further k-points) on 16 vCPUs.", "Together these used 14 vCPU-hours."]}}